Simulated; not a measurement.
{"formula": "Cu2NiIrO6", "space_group": "R3", "property": "magnetic ground state among collinear orders", "method": {"name": "r²SCAN+U (U = 2.4 eV on Ni)", "program": "The DFT code, and the DFT code for spin–orbit coupling, in r²SCAN's locally collinear form", "known_error": "On oxides and halides with a U in our tests, it told rightly whether a magnet has a net moment or is an antiferromagnet in 158 of 184, missed measured ordered moments by 0.3 μB on average, and gave an order to 10 of 11 that really have none. Its competing phases and elements may have used any of our builds. Put on one zero, their energies agreed within 0.13 meV per atom in nine of ten, but about one magnetic run in fifty ended in another state."}, "notes": ["The moments are spins alone, and a site's is that within a sphere whose radius is about 0.4 of its atom's shortest bond. That holds only a third to three quarters of a 4d or 5d ion's spin.", "A label such as Cu1 counts that element's sites, in the structure's order.", "The values with spin–orbit coupling rest on a further run, with no atom moved and the spins started along c. All the others leave it out.", "The polarisation is averaged over about 0.1 eV.", "r²SCAN binds monovalent Cu in oxides too weakly against divalent Cu and the metal, by about 0.1 eV for each Cu atom in our test against measurement. So it makes Cu₂O unstable against CuO and Cu, though the real one is stable.", "The magnetic orders were compared without spin–orbit coupling, which is strong on Ir, and can change which is lowest."], "caution": "Some of these results are doubtful; see the notes after them.", "values": {"magnetic_order": "ferrimagnetic", "kind_of_order_is_decided_in_this_method": true, "net_moment_μB_per_formula_unit": 1.0, "magnetisation_T": 0.12, "site_moments_μB": {"Cu1": 0.79, "Cu2": -0.62, "Ni": 1.62, "Ir": -0.54, "O2": -0.04}, "spin_polarisation_at_fermi_level_percent": 100, "whole_band_gap_of_the_insulating_spin_eV": 0.45, "with_spin_orbit": {"sizes_of_spin_moments_μB": {"Cu": {"from": 0.63, "to": 0.81}, "Ni": 1.64, "Ir": 0.44}, "net_spin_moment_μB_per_formula_unit": 1.27}, "without_it_on_the_same_k_points": {"sizes_of_spin_moments_μB": {"Cu": {"from": 0.64, "to": 0.81}, "Ni": 1.63, "Ir": 0.55}, "net_spin_moment_μB_per_formula_unit": 1.0}, "list_of_orders": [{"order": "the ground state's order (spins opposed in none of the Cu1–Ni pairs at 2.72 Å, none of the Cu2–Ir pairs at 2.73 Å, all of the Cu1–Ir pairs at 2.93 Å, all of the Ir–Ni pairs at 3.61 Å, all at 3.76 Å and all of the Cu1–Cu2 pairs at 3.77 Å)", "energy_meV_per_magnetic_atom": 0}, {"order": "spins opposed in none of the Cu1–Ni pairs at 2.72 Å, none of the Cu2–Ir pairs at 2.73 Å, 2/3 of the Cu1–Ir pairs at 2.93 Å, 2/3 of the Ir–Ni pairs at 3.61 Å, 2/3 at 3.76 Å and 2/3 of the Cu1–Cu2 pairs at 3.77 Å", "energy_meV_per_magnetic_atom": 26}, {"order": "spins opposed in all of the Cu1–Ni pairs at 2.72 Å, all of the Cu2–Ir pairs at 2.73 Å, none of the Cu1–Ir pairs at 2.93 Å, all of the Ir–Ni pairs at 3.61 Å, all at 3.76 Å and all of the Cu1–Cu2 pairs at 3.77 Å (0.3 μB on Ir)", "energy_meV_per_magnetic_atom": 27}]}, "structure": {"cell": {"a": 5.045, "c": 13.563}, "sites": [["Cu", "3a", 0, 0, 0], ["Cu", "3a", 0, 0, 0.49], ["Ni", "3a", 0, 0, 0.2004], ["Ir", "3a", 0, 0, 0.6913], ["O", "9b", 0.0066, 0.3051, 0.5983], ["O", "9b", 0.0273, 0.6757, 0.7611]], "relaxed_in": "r²SCAN+U (U = 2.4 eV on Ni)", "starting_structure": "a calculated one from the Alexandria database"}, "ground_state": {"method": "r²SCAN+U", "program": "The DFT code, and the DFT code for spin–orbit coupling, in r²SCAN's locally collinear form", "energy_above_hull_meV_per_atom": 73}, "notes_on_the_results": {"notes": ["By their coarse meshes of k-points, the list's energies can be several meV off.", "Spins are parallel out to 2.73 Å, and opposed in all of the Cu1–Ir pairs at 2.93 Å and in all of the Cu2–Ni pairs at 2.97 Å.", "This is the lowest state found from 33 collinear starts. The list's distances and energies, per Cu or Ni or Ir atom, are from rougher runs with fewer k-points, on the structure relaxed from parallel spins. Some spins of a parallel start turned over by themselves, so there is no relaxed parallel state to compare with. The list leaves out further states, from +31 up.", "The electrons with a U may settle in several states, and this is the lowest that a search found in this cell.", "It is a half-metal, with its gap in the minority spin.", "The crystal comes out as a metal with its U, which suits insulators: a U favours moments, and an order of charges or orbitals that would open a gap can be missed.", "That build's U acts on slightly different orbitals, and its runs started from the ground state's moments, but not from its filling of the orbitals. Of the runs with and without the coupling, the DFT code warned, as it usually does for a metal with a U, that a state with another order of spins, orbitals or charges may be lower and have a gap.", "With spin–orbit coupling, Ir's spin density can point many ways within each atom, and r²SCAN has no unique form for that. The run with it takes the locally collinear form, which follows the spin's direction at each point. The gap and Ir's spin can depend strongly on that choice, and on the code. The projected form, which is the DFT code's default and takes only the spin along one axis, tends to give narrower gaps, and the multicollinear form wider ones. None is known to be the most accurate.", "The integral of the spin density's size, whatever its direction, is 4.63 μB per formula unit with the coupling and 4.74 without it."]}}